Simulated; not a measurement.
{"formula": "MnCuAu2", "space_group": "P4/mmm", "property": "magnetic moments under pressure", "method": {"name": "r²SCAN, from cells of slightly less and more volume with the shape and atoms relaxed, at 0 K", "program": "dft", "known_error": "In our tests of r²SCAN on three strongly magnetic metals, the net moment's fall with pressure was within 12% of the measured one in two of them, but three times too small in YFe₂, and in 29 crystals whose d ln m/d ln V was 1 or more, another meta-GGA found no magnetic order in half, and typically differed by a factor of two in the rest."}, "notes": ["The values leave out spin–orbit coupling.", "The remaining notes are on the crystal's structure and ground state.", "r²SCAN can give a metal moments that are too large, or that the real one lacks, and can choose the wrong order."], "structure": {"cell": {"a": 3.221, "c": 5.971}, "sites": [["Mn", "1a", 0, 0, 0], ["Cu", "1b", 0, 0, 0.5], ["Au", "2h", 0.5, 0.5, 0.2588]], "relaxed_in": "r²SCAN", "starting_structure": "a calculated one from the Alexandria database"}, "values": {"log_moment_slope_with_log_volume": 0.24, "hydrostatic_bulk_modulus_GPa": 139}, "ground_state": {"method": "r²SCAN", "program": "dft", "energy_above_hull_meV_per_atom": 23, "magnetic_order": "ferromagnetic"}, "notes_on_the_results": {"notes": ["With 2% less and more volume (steps of 0.02 in ln V), and the shape and atoms relaxed, in the same magnetic order, the pressure changes by +2.92 and −2.64 GPa, which is a bulk modulus of 139 GPa. Each 1% of volume changes a by 0.37% and c by 0.26%.", "The integral of the spin density's size, which is 1.18 μB per atom, changes by −0.51% when squeezed and by +0.46% when stretched, so d ln m/d ln V is 0.24. The net moment changes by −0.017 and +0.012 μB per formula unit."]}, "run_times": {"this_property": ["r²SCAN relaxation in a fixed cell, 7 runs (4 atoms, 3,388 k-points, spin-polarised): from 17 s (2 steps) to 25 s (3 steps) on 16 vCPUs (Intel Xeon), summing to 2.3 min."]}}